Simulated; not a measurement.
{"formula": "Y3Mg3PtZn2", "space_group": "P-62m", "property": "surface energy and work function", "of": {"face": "(1 0 -1 0)", "termination": "Y, with Zn at 0.46 Å beneath it as cut"}, "method": {"name": "r²SCAN on a slab", "program": "dft", "known_error": "In our r²SCAN tests, work functions were 0.2 eV too low on average and up to 0.7 (37 faces of 16 crystals), and five elements' mean surface energies within 21% of measurement; compounds' are untested."}, "notes": ["The surface stress is rough: in our test on one face of a metal, it went from 0.8 to 1.9 N/m with the mesh and the thickness.", "The cut breaks 12.8 Y–Mg (3.39 Å), 12.8 Y–Zn (3.09 Å) and 6.4 Mg–Zn (2.89 Å) bonds per nm², for the two new faces together.", "The slab is bare and stoichiometric. A learned potential (PET-OMat) chose its cut and starting positions, from which r²SCAN relaxed it. A reconstruction may have been missed, and no other thickness was tried.", "The values leave out spin–orbit coupling."], "structure": {"cell": {"a": 7.42, "c": 4.216}, "sites": [["Y", "3f", 0.4047, 0, 0], ["Mg", "3g", 0.7616, 0, 0.5], ["Pt", "1a", 0, 0, 0], ["Zn", "2d", "1/3", "2/3", 0.5]], "relaxed_in": "r²SCAN", "starting_structure": "a calculated one from the Open Quantum Materials Database", "slab": {"atoms": 18, "thickness_A": 12.9, "surface_cell": {"a": 4.22, "b": 7.42, "gamma": 90.0}}}, "values": {"surface_energy_J_per_m2": 1.21, "work_function_eV": 3.05, "tensile_surface_stress_averaged_over_directions_N_per_m": 0.1, "outer_atoms_move_out_from_slab_middle_A": {"Y": -0.16}}, "ground_state": {"method": "r²SCAN", "program": "dft", "energy_above_hull_meV_per_atom": 24, "magnetic_order": "none"}, "run_times": {"this_property": ["The learned potential PET-OMat, first guess at the structure, which DFT may not use (9 atoms): 11 s on 4 vCPUs (AMD EPYC).", "The learned potential PET-OMat, screening and relaxations of candidate slabs, 3 runs (at most 112 atoms): from 27 s (1 face) to 3.4 min (11 faces) on 16 vCPUs, summing to 4.4 min.", "r²SCAN relaxation in a fixed cell, 4 runs (cell with vacuum, 4 steps): from 20 s (27 atoms, 25 k-points) to 3.1 min (54 atoms, 18 k-points) on 16 vCPUs, summing to 4.5 min.", "r²SCAN single point, 5 runs: from 17 s (27 atoms, 64 k-points, cell with vacuum) to 4.1 min (54 atoms, 39 k-points, cell with vacuum) on 16 vCPUs, summing to 6.4 min.", "r²SCAN single point, 3 runs (9 atoms): from 52 s (1,024 k-points) to 2.4 min (1,170 k-points) on 4 vCPUs (Intel Xeon), summing to 5.4 min.", "Together these used 4.5 vCPU-hours.", "These runs were for 4 cuts of its faces together."]}}